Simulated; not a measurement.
{"formula": "C18H15Cl2N3O2", "space_group": "P-1", "property": "effective masses", "method": {"name": "r²SCAN+rVV10 without spin–orbit coupling or phonons, as the bare bands' conductivity masses, averaged over each edge's carriers at 300 K", "program": "The DFT code and BoltzTraP2 26.3.1"}, "notes": ["A carrier's mass is the harmonic mean over directions.", "The distance to the next band is the least at one k-point, among the states within 0.1 eV of the edge.", "A density-of-states mass gives the effective density of states at 300 K, and can lie under the conductivity mass where a band isn't parabolic.", "Values are capped at 50 mₑ. A heavier mass is only rough, and the interpolation's noise can make it far too light.", "Coordinates of k are in the reciprocal axes of the conventional cell.", "The remaining notes are on the crystal's structure and ground state.", "In a crystal of molecules, the gap in r²SCAN+rVV10 was typically 35 to 45% narrower than by G₀W₀ in our tests."], "structure": {"cell": {"a": 7.718, "b": 8.976, "c": 13.202, "alpha": 74.24, "beta": 78.9, "gamma": 73.05}, "sites": [["C", "2i", -0.0037, 0.0189, 0.3443], ["C", "2i", 0.0279, 0.2973, 0.8404], ["C", "2i", 0.0338, 0.1421, 0.374], ["C", "2i", 0.0714, 0.2351, 0.0299], ["C", "2i", 0.0699, 0.7363, 0.3248], ["C", "2i", 0.0842, 0.7414, 0.213], ["C", "2i", 0.1158, 0.8667, 0.355], ["C", "2i", 0.1957, 0.1133, 0.4155], ["C", "2i", 0.2077, 0.3325, 0.8013], ["C", "2i", 0.2261, 0.7964, 0.1359], ["C", "2i", 0.2776, 0.8433, 0.3963], ["C", "2i", 0.3191, 0.9643, 0.426], ["C", "2i", 0.3322, 0.7448, 0.9556], ["C", "2i", 0.3548, 0.6089, 0.9177], ["C", "2i", 0.3829, 0.3316, 0.2013], ["C", "2i", 0.4076, 0.195, 0.1639], ["C", "2i", 0.4499, 0.8445, 0.9141], ["C", "2i", 0.4961, 0.5719, 0.8388], ["H", "2i", -0.0169, 0.2371, 0.1047], ["H", "2i", 0.0261, 0.5684, 0.5476], ["H", "2i", 0.0643, 0.7425, 0.6347], ["H", "2i", 0.1611, 0.1149, 0.0333], ["H", "2i", 0.1534, 0.3199, 0.0178], ["H", "2i", 0.1966, 0.4604, 0.7887], ["H", "2i", 0.226, 0.2079, 0.4401], ["H", "2i", 0.2586, 0.3005, 0.7255], ["H", "2i", 0.2648, 0.5306, 0.9523], ["H", "2i", 0.3086, 0.2665, 0.856], ["H", "2i", 0.2709, 0.3631, 0.2614], ["H", "2i", 0.318, 0.1157, 0.196], ["H", "2i", 0.4468, 0.9403, 0.457], ["H", "2i", 0.431, 0.9516, 0.9419], ["H", "2i", 0.5132, 0.4659, 0.8098], ["O", "2i", 0.0075, 0.5, 0.6196], ["O", "2i", 0.3565, 0.8415, 0.1454], ["N", "2i", 0.026, 0.629, 0.4049], ["N", "2i", 0.0419, 0.7164, 0.0558], ["N", "2i", 0.1913, 0.7821, 0.0378], ["Cl", "2i", 0.2098, 0.9462, 0.703], ["Cl", "2i", 0.4317, 0.6576, 0.4129]], "relaxed_in": "r²SCAN+rVV10", "starting_structure": "a measured one from the Crystallography Open Database"}, "values": {"electron_mass_mₑ": 9.8, "electron_masses_by_direction_mₑ": {"at 15° from c": 5.6, "at 12° from a": 12, "at 16° from the normal to the ac plane": 22}, "electron_density_of_states_mass_mₑ": 7.7, "effective_density_of_conduction_states_at_300_K_per_cm3": 5.4e+20, "conduction_bottom_at": "near k = (0.08, 0.2, 0.53)", "distance_to_the_next_conduction_band_eV": 0.0, "hole_mass_mₑ": 18, "hole_masses_by_direction_mₑ": {"at 29° from [10−1]": 10, "at 2° from [101]": 17, "at 3° from the normal to the ac plane": "over 50"}, "hole_density_of_states_mass_mₑ": 11, "effective_density_of_valence_states_at_300_K_per_cm3": 9.1e+20, "valence_top_at": "zone-boundary point k = (0.5, 0.5, 0.5)", "distance_to_the_next_valence_band_eV": 0.0}, "ground_state": {"method": "r²SCAN+rVV10", "program": "dft", "energy_above_hull_meV_per_atom": 342, "magnetic_order": "none"}, "notes_on_the_results": {"notes": ["Holes, whose edge lies at the zone-boundary point k = (0.5, 0.5, 0.5): 10.3 mₑ at 29° from [10−1], 16.7 at 2° from [101] and 130 at 3° from the normal to the ac plane, with a harmonic mean of 18.3. Their density-of-states mass, with all bands and valleys, is 11.0 mₑ. At the edge's own wavevector, the next band lies 0.09 eV lower. Among the states within 0.1 eV of the edge, that vertical distance falls to zero.", "The remaining notes are on the crystal's structure and ground state.", "Its volume ends 5% smaller than in the measured structure from which it began. The calculation leaves out thermal and zero-point expansion."], "on_the_method": {"known_error": "We have no test on crystals of molecules or on bands as narrow as its electrons' and holes', whose masses depend strongly on the functional, and whose real carriers often hop as small polarons."}}, "run_times": {"this_property": ["r²SCAN+rVV10 single point with band energies, 6 runs (80 atoms, 18 k-points): from 13 s (bands at 14 k-points) to 1.9 min (bands at 320 k-points) on 16 vCPUs, summing to 5.5 min.", "BoltzTraP2, band interpolation and Boltzmann transport (80 atoms, 8 bands, 259 irreducible k-points): 4 s on 4 vCPUs (Intel Xeon).", "Together these used 89 vCPU-minutes."]}}